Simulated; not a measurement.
{"film": "ScSi", "face": "ScSi(010)", "precursor": "Sc(acac)3", "co_reactants": ["SiH4", "H2"], "abbreviations": {"Hacac": "acetylacetone (enol), C5H8O2", "acac": "acetylacetonate, C5H7O2"}, "about": "A calculated cycle of thermal atomic layer deposition (ALD), in growth on one face of the film itself, so it says nothing of nucleation on another material. Its values are calculated, and use a measurement only where they say so. The precursor and the process may never have been tried, and volatility wasn't calculated. * marks an adsorbed species, (g) a gas and (s) a solid. Formulas show which atoms are joined, and no multiple bonds.", "caveat": "In rev-vdW-DF2's tests of this slab with Cl, CO and an adatom, a finer k-mesh than the energies' moved an energy of adsorption by up to 0.01 eV (0.6%), a wider cell (where the site was the same) by 0.007 eV (0.3%), and more held layers by 0.02 eV (1.1%), where the percentages are of those energies' mean size. Its low work function can bring the program's warning of density in the vacuum, but 7.5 Å more vacuum moved the energies of HN(CH₃)₂, CH₃ and Br by at most 0.001 eV (0.1% of their binding).", "series": ["Thermal ALD on ScSi(010) with SiH4 and then H2, in which the metal's precursor changes", "Thermal ALD on ScSi(010) from Sc(acac)3, in which the co-reactant changes", "Thermal ALD from Sc(acac)3 and SiH4 and then H2, in which the film or its face changes"], "conditions": "Sc(acac)3 at 10 Pa for 2 s, then SiH4 at 100 Pa for 10 s, then H2 at 100 Pa for 10 s, each followed by 5 s in vacuum.", "method": {"slab": "The slab was cut from the crystal at rev-vdW-DF2's lattice (a = 3.975, b = 9.870, c = 3.658 Å), and is 7.6 Å thick, with its lowest 50% of atoms held and Sc and Si outermost. In rev-vdW-DF2 it had the lowest surface energy of 26 endings of 9 low-index faces that aren't polar, each in its smallest cell, at chemical potentials midway between those of the film's equilibria with its two neighbouring solids.", "dft": "Plane-wave PAW DFT in our DFT code. Each adsorbed fragment and each step was calculated alone on a slab about 11 to 14 Å wide. Learned potentials proposed poses and paths, and rev-vdW-DF2 gave the structures and the adsorbates' harmonic vibrations. r²SCAN+rVV10, optB88-vdW and RPBE are single points on those. optB88-vdW is close kin to rev-vdW-DF2, so their agreement shows little. RPBE has no dispersion, and can leave a molecule unbound on those structures, which acts as a false barrier to its landing, so its kinetics means little for bulky precursors.", "network": "The steps were listed by rule: the loss of each ligand, the scissions of small fragments, chosen transfers of H and of ligands, and the ways to volatile products. A step outside that list may be faster. A metal complex or silane that any of our cycles doses is taken only in the pose in which it lands, even where a step makes it on the face. Some have a form that is lower by 0.2 to about 2 eV, so such a step can be far too slow. A larger ligand breaks down only by the one or two routes that a rough search with the learned potential PET-MAD found easiest, and takes H in one order. That choice matters: for one Ru precursor, adding other cycles' carbon fragments cut the growth 7 to 600 times, and the precursor's own deposition thousands of times.", "rates": "Harmonic transition-state theory, on the adsorbates' own modes less a saddle's lowest, with those under 50 cm⁻¹ raised to that, and ideal gases with their full entropy. There's no tunnelling, and equivalent paths count once. Diffusion and a molecule's landing in its adsorbed state are assumed to have no barrier. An atom joins or leaves a solid, with no barrier, as a bare adatom. On a flat face a lone one usually lies well above the solid, so the last ligand may leave more easily at a real step or island. A metal atom can also do so with one of the face's O, as at a kink, and in a further run with one halogen. Either can give etching, which may or may not be real. Where DFT's layers of a compound film's own elements, or of Al or Zn, gather into islands, atoms also pass straight between those and the solids, which can speed etching as well as growth, though a step's values are a lone adatom's. Other atoms first have to leave theirs.", "simulation": "Our own mean-field rate equations, with 15 sites a nm² and nothing fitted to measurements, ran from the clean face for up to 100 cycles. Residues can go on building up for thousands, so even a growth that isn't marked as still changing may later fall, or stop. By-products never return, one with a metal, Si or B but no C or H leaves no faster than its vapour pressure in that functional allows (where it isn't also a reactant, and the calculated solids and 100 Pa of O2 can make it up; RPBE's is often many powers of ten above the others', and can give false etching), and the face keeps its structure. In a cycle, residues stay on top and block the face, and a solid that their chemical potentials favour is only noted. The precursor was also run by itself, on the steps that all its cycles on this face share, and once more with its metal's carbides, nitrides, oxides and phosphides free to grow and one atomic layer of the film within reach. Any carbon of its own can also become graphite, with no barrier, in a third such run, and in no other. In those three its own O, and its N except on a nitride, are crowded as its other fragments are. No other solid has a surface of its own, so the model can miss the growth of an oxide that ends a real window. The cycles ended sooner only where they repeated exactly, or were very slow to integrate. Any others are marked as still changing if their deposit varied by over 5% plus 0.005 atoms a nm² in the last 30, unless they swing. A swing's mean can depend on the time steps. The metal and each calculated compound of the film's two elements can grow, with no barrier to nucleation or to mixing, though a bare metal atom reaches a compound only through its pure solid, and one atomic layer of the earlier film can react in each cycle, or in the whole of a reactant's run by itself. Many windows rest on that depth. Si or B that nothing takes up stays adsorbed, so its dose limits itself by assumption. Bare foreign adatoms that are under 1e-20 a site name no solid, unless the face also holds islands of them, or bare carbon chains.", "crowding": "A fragment's binding weakens as in DFT's layers of it, or of one with the same two or more atoms other than H, and steeply beyond the densest, which a small cell can make too sharp for a large ligand. Any other, and NH3, is raised by the layer's spreading pressure times its van der Waals footprint, and if it's volatile by at most its binding. Any attraction in DFT's layers is left out, unless single atoms gather into islands. A gas with a calculated vapour pressure counts as volatile above 1e-4 Pa, a sharp switch that can itself start or stop the growth. Only this cycle's own layers lend their curves, so another cycle on this face may crowd the same fragment differently. A molecule that may lie on top of the layer takes almost no room, so one that evaporates slowly can pile up past a layer. A metal complex's saddle is raised as its reactants are, and any other by the mean of its two sides. There are no hydrogen bonds between unlike species, so NH3 and H2O are hindered too much. In 5678 of our rev-vdW-DF2 calculations of a fragment or a saddle in a layer of another, made after this rule was chosen, the mean rise was 0.52 eV, and 0.80 eV by this rule, whose mean error was 0.50 eV (77% of the rises' mean size). 40% of those layers were of O, CO, Cl or F, and 75% on pure metals. A full layer can jam, since a step's products need their whole size in it, which can give a false lack of growth. Growth can be very sensitive to those sizes: making one residue 7% smaller cut one cycle's a hundredfold, and giving fragments that differ only in H their own sizes, in place of one, moved some onsets by over 200 K, in several functionals alike. The model also assumes that H crowds only H, that bare metal atoms crowd only each other, that a co-reactant's own O, N, halogen, Si, B, Al or Zn species crowd only each other (but for O beside a halide or oxide precursor), and that all the rest crowd each other. In DFT's layers those groups do crowd each other. The assumption stands in for a real layer's defects and for reactions on top of it, so the groups' amounts can add up to more than a real face holds. One further run has a single group. Where a layer was calculated in two cells, and its lone fragment binds more strongly in the wider one than in the narrower, that gain is left out, as is any smaller repulsion."}, "checks_against_measurements": ["This model missed our pass mark against published processes (70% of each outcome right, and temperatures within 50 K, better than guessing their median and 75% in order). So did an earlier version, whose cases guided its changes. It ran at its own doses, on flat faces, and is fitted to no case, but wasn't built blind to any. Growth counted, self-limited or not, at any temperature that the paper tried, unless one foreign solid stayed favoured. The figures are rev-vdW-DF2's. Its new cases are too few for a pass. Of 6 processes that grew the metal, it grew it in 3, but all of those are just old cases with one more dose. In 6 that grew an oxide or a nitride, it grew no metal, but nothing else either. For 7 precursors, its temperatures of decomposition were a mean 219 K from the published ones (42% of the absolute temperature; +162 K with its sign), or 120 K (23%; +40 K) if their carbon can become graphite, against 85 K for guessing their median. Many of the published ones are only upper bounds, and one is disputed. On the old cases, which are no test of the changes, it grew the metal in 19 of the 24 that did (RPBE in 4, and rev-vdW-DF2 in 2 if every adsorbate crowds every other), and wrongly in 3 of the 11 that didn't. It was off by 78 K (16%; +58 K) in 18 lowest reported temperatures of growth, against 47 K for guessing, and by 267 K (50%; +255 K) in 8 of decomposition, or 126 K (24%; +37 K) with graphite, against 86 K. Temperatures outside 50 to 650 °C count as those ends, and without graphite 9 of the 15 precursors didn't decompose below 650 °C. Most of the processes that grew the metal burn the ligands of Ru, Rh or Ir, and none confirms the model's growth from a chloride, or of a silicide or an aluminide.", "The model also missed our pass mark on published processes for Co, Cu, Ni, Pt, W and four nitrides, with no silicide or aluminide among them. They were listed beforehand, but the model was then changed after runs on closely related cycles, and a few weren't calculated. In rev-vdW-DF2 it grew the metal in 13 of 15 that did (7 if every adsorbate crowds every other, and 4 in RPBE), though two of those were only a Cu precursor's own decomposition. The count stayed at 13 until more of nitrogen's steps were added, which made it 14, but that came after these results had been seen, so the gain is no test. It grew the metal in just 2 of 12 more that had been set aside as poorer tests. It grew a conducting nitride in 2 of 10 that did, and only from 450 °C. Of 28 that gave an oxide, another nitride or nothing, it wrongly grew the conductor in 11 (4 with that crowding), and nothing in 14. With O₂ or O₃ as the only co-reactant, all 12 processes of Co, Cu, Ni and W really gave oxides, but it gave the metal in 7. It was off by a mean 122 K (23% of the absolute temperature; +89 K with its sign) in 11 lowest reported temperatures of growth, most of all on the nitrides, against 79 K for guessing their median. In 11 temperatures of decomposition, many only bounds and none on Cu or Ni, it was off by 264 K (51%; +264 K), or 135 K (26%; +84 K) with graphite, against 66 K. Those figures count as 650 °C the 2 that didn't grow below that, and the 7 that didn't decompose (1 with graphite).", "Against the tabulated enthalpies of 26 whole reactions of 12 precursors (halides, carbonyls and RuO₄), for each molecule of precursor, the mean absolute error was 1.57 eV (47% of the mean size) in rev-vdW-DF2, 1.59 (47%) in r²SCAN+rVV10, 1.94 (57%) in optB88-vdW and 1.76 (52%) in RPBE. Every one was too far uphill in every method, so the methods' spread doesn't show this error. VASP repeated three of them in all but RPBE, and was a further 0.05 to 0.36 eV uphill (2% to 13% of the error). In rev-vdW-DF2, 93 differences between them of over 0.3 eV (5.1 on average) were 15% off, and 95% had the right sign. So rev-vdW-DF2 missed our pass mark (0.5 eV and 15%). For 3 that burn two precursors' ligands, the mean absolute error was 5.53 eV (8.9% of the mean size) in rev-vdW-DF2, 4.46 (7.1%) in r²SCAN+rVV10, 5.67 (9.1%) in optB88-vdW and 4.88 (7.8%) in RPBE. So rev-vdW-DF2 missed our pass mark (the same).", "Against 15 barriers of small molecules on Ru, Rh, Ir and NiAl, derived from measurements (three are those of functionals that match molecular beams, one of them RPBE), the mean absolute error was 0.41 eV (46% of the mean size) in rev-vdW-DF2, 0.50 (55%) in r²SCAN+rVV10, 0.35 (39%) in optB88-vdW and 0.16 (18%) in RPBE. On average rev-vdW-DF2 put the 7 from the gas 0.56 eV (77%) too low, the 5 splittings on the surface 0.29 eV (31%) too low and the 3 recombinations 0.28 eV (22%) too high. In rev-vdW-DF2, 29 differences between them of over 0.2 eV (0.87 on average) were 58% off, and 86% had the right sign. So rev-vdW-DF2 missed our pass mark (0.2 eV and 25%, with differences under 50% off and 85% right in sign). RPBE met it. Trends between faces are barely tested. No measured case had a halogen, a precursor or a large ligand, or was on Mo or a silicide.", "Against 9 binding energies of H, O and small molecules on Ru, Rh and Ir, derived from measurements, the mean absolute error was 0.33 eV (29% of the mean size) in rev-vdW-DF2, 0.49 (43%) in r²SCAN+rVV10, 0.33 (29%) in optB88-vdW and 0.29 (25%) in RPBE. In rev-vdW-DF2, all of them were too strong. RPBE's error is mostly that of NH₃ and two alkanes, which it binds too weakly or not at all. In rev-vdW-DF2, 7 differences between them of over 0.2 eV (0.61 on average) were 25% off, and 100% had the right sign. So rev-vdW-DF2 missed our pass mark (0.2 eV and 25%, with differences under 50% off and 85% right in sign). Trends between faces are barely tested. No measured case had a halogen, a precursor or a large ligand, or was on Mo or a compound."], "this_network": {"fragments": 85, "steps": {"with a saddle": 114, "with no saddle on their lowest proposed path": 1, "with an estimated top": 2}, "layers": 15}, "how_steps_are_given": "Each functional's list is the reaction energy and the barrier (electronic, in eV), and log10 of the rate constant per second at 200, 300 and 400 °C. All are for the bare face, and count from reactants that lie apart, so crowding changes them. A rate is the constant times each reactant's coverage, and a landing's is for one site at its dose's pressure. The bonds and the prefactor are rev-vdW-DF2's, and the prefactor goes with the electronic barrier at 300 °C. The lists of fastest steps rank only scissions, chosen transfers and desorption, and not additions or most other reverse steps, which may be faster.", "cycle": {"simulation": "rev-vdW-DF2's at 550 °C", "outcome": "self-limited growth, with solid SiO2 favoured", "its last cycle's balance for each Sc atom, to two figures, without traces but with side reactions, which an endless supply of gas can make huge": "Sc(acac)3(g) + SiH4(g) → ScSi(s) + 0.069 C2H4(g) + 4.3 C2H2(g) + 6 CO(g) + 7.6 H2(g) + 0.18 CH4(g)", "route": "One closed route along that cycle's net flows, for one unit of ScSi. Others run beside it, so its net reaction needn't be the balance. On balance this route takes up no H2.", "net": {"reaction": "Sc(acac)3(g) + SiH4(g) → ScSi(s) + 9/2 C2H2(g) + 6 CO(g) + 8 H2(g)", "electronic energy, and free energy at 200, 300 and 400 °C with each gas at 1 bar, in eV": {"rev-vdW-DF2": [24.76, 11.24, 8.87, 6.5], "r²SCAN+rVV10": [26.69, 13.17, 10.8, 8.42], "optB88-vdW": [24.47, 10.95, 8.58, 6.2], "RPBE": [22.06, 8.54, 6.18, 3.8]}, "agreement": "The functionals agree on the sign at 300 °C, where they differ by up to 4.62 eV, or 54% of its mean size.", "by_other_methods": {"about": "Enthalpy at 298 K, partly from measurement. The gases and the solid's free atoms are in each method, in Gaussians, with rev-vdW-DF2's vibrations. The atoms condense by their elements' measured enthalpies of sublimation (CRC Handbook, 2000), and a compound forms from its elements in rev-vdW-DF2. It has no spin–orbit coupling, whose lowering of a heavy atom would put deposition further downhill. No rate or simulation uses it. Against the tabulated enthalpies of 12 reductions of gaseous halides and oxides by H₂, the mean absolute error was 0.46 eV (20% of the mean size) in ωB97M-V, 0.55 (23%) in ωB97M(2) and 0.35 (15%) in CCSD(T). So ωB97M-V missed our pass mark (0.5 eV and 15%). On the 26 reactions by which the slabs' methods were checked, the mean absolute error was 0.72 eV (21% of the mean size) in ωB97M-V, 0.85 (25%) in ωB97M(2) and 0.32 (9.4%) in CCSD(T). On the 3 that burn ligands, the mean absolute error was 1.68 eV (2.7% of the mean size) in ωB97M-V, 1.68 (2.7%) in ωB97M(2) and 0.32 (2.1%) in CCSD(T) (on the 1 that gave a value). No scored case had Rh or Ir.", "enthalpy_at_25_°C_eV": {"ωB97M-V": 20.96, "ωB97M(2)": 20.65}}}, "doses": [{"dose": "Sc(acac)3", "sum": "Sc(acac)3(g) + Si* → ScSi(s) + 3 CCCC* + 3 CO(g) + 21/2 H2(g) + 3 O*", "steps": [{"step": "Sc(acac)3(g) → Sc(acac)3*", "rev-vdW-DF2": [-5.42, 0.0, 3.6, 3.6, 3.6], "r²SCAN+rVV10": [-5.61, 0.0, 3.6, 3.6, 3.6], "optB88-vdW": [-5.84, 0.0, 3.6, 3.6, 3.6], "RPBE": [-2.2, 0.0, 3.6, 3.6, 3.6]}, {"step": "Sc(acac)3* → Sc(CH3C(O)CHC(CH2)O)(acac)2* + H*", "rev-vdW-DF2": [-0.34, 0.74, 6.8, 7.9, 8.8], "r²SCAN+rVV10": [-0.44, 0.74, 6.8, 7.9, 8.8], "optB88-vdW": [-0.41, 0.76, 6.6, 7.7, 8.6], "RPBE": [-0.27, 0.88, 5.3, 6.7, 7.7], "bonds_at_the_saddle": "C–H 1.70 Å", "log10_prefactor": 14.5}, {"step": "Sc(CH3C(O)CHC(CH2)O)(acac)2* → Sc(acac)2* + CH3C(O)CHC(CH2)O*", "rev-vdW-DF2": [-0.99, 0.8, 4.4, 5.9, 6.9], "r²SCAN+rVV10": [-0.99, 0.96, 2.7, 4.5, 5.7], "optB88-vdW": [-0.93, 0.83, 4.1, 5.6, 6.7], "RPBE": [-1.01, 0.62, 6.3, 7.4, 8.2], "bonds_at_the_saddle": "Sc–O 4.12 Å", "log10_prefactor": 12.9}, {"step": "Sc(acac)2* → Sc(CH3C(O)CHC(CH2)O)(acac)* + H*", "rev-vdW-DF2": [-0.4, 0.81, 5.7, 7.0, 7.9], "r²SCAN+rVV10": [-0.47, 0.87, 5.1, 6.5, 7.5], "optB88-vdW": [-0.43, 0.82, 5.7, 7.0, 7.9], "RPBE": [-0.39, 0.89, 4.8, 6.3, 7.3], "bonds_at_the_saddle": "C–H 1.70 Å", "log10_prefactor": 14.1}, {"step": "Sc(CH3C(O)CHC(CH2)O)(acac)* → Sc(acac)* + CH3C(O)CHC(CH2)O*", "note": "Its top isn't a converged saddle, but is held where a learned potential's was.", "rev-vdW-DF2": [1.77, 2.2, -10.4, -6.4, -3.6], "r²SCAN+rVV10": [1.78, 2.45, -13.1, -8.6, -5.5], "optB88-vdW": [1.82, 2.2, -10.4, -6.4, -3.6], "RPBE": [1.51, 2.55, -14.2, -9.5, -6.2], "log10_prefactor": 12.9}, {"step": "Sc(acac)* → Sc(CH3C(O)CHC(CH2)O)* + H*", "rev-vdW-DF2": [0.2, 0.8, 5.5, 6.7, 7.6], "r²SCAN+rVV10": [0.3, 0.91, 4.3, 5.7, 6.8], "optB88-vdW": [0.1, 0.81, 5.4, 6.6, 7.5], "RPBE": [0.79, 0.98, 3.5, 5.1, 6.2], "bonds_at_the_saddle": "C–H 1.58 Å", "log10_prefactor": 13.8}, {"step": "Sc(CH3C(O)CHC(CH2)O)* → Sc* + CH3C(O)CHC(CH2)O*", "rev-vdW-DF2": [1.56, 1.9, -7.1, -3.5, -0.9], "r²SCAN+rVV10": [1.59, 1.96, -7.7, -4.0, -1.3], "optB88-vdW": [1.55, 1.86, -6.7, -3.1, -0.6], "RPBE": [1.14, 1.51, -2.9, 0.0, 2.0], "bonds_at_the_saddle": "Sc–O 4.19 Å", "log10_prefactor": 13.3}, {"step": "CH3C(O)CHC(CH2)O* → CH2C(O)CHC(CH2)O* + H*", "times": "3", "rev-vdW-DF2": [-0.09, 0.77, 5.9, 7.0, 7.8], "r²SCAN+rVV10": [-0.08, 0.84, 5.1, 6.4, 7.3], "optB88-vdW": [-0.13, 0.8, 5.6, 6.8, 7.6], "RPBE": [0.09, 1.03, 3.2, 4.8, 5.9], "bonds_at_the_saddle": "C–H 1.70 Å", "log10_prefactor": 13.8}, {"step": "CH2C(O)CHC(CH2)O* → CH2CCHC(CH2)O* + O*", "times": "3", "rev-vdW-DF2": [0.09, 1.64, -3.8, -0.9, 1.2], "r²SCAN+rVV10": [0.17, 1.86, -6.0, -2.8, -0.4], "optB88-vdW": [-0.01, 1.6, -3.2, -0.5, 1.5], "RPBE": [0.09, 1.86, -6.0, -2.7, -0.4], "bonds_at_the_saddle": "C–O 1.81 Å", "log10_prefactor": 13.6}, {"step": "CH2CCHC(CH2)O* → CH2C(O)CHCCH* + H*", "times": "3", "rev-vdW-DF2": [-0.01, 1.08, 2.5, 4.2, 5.5], "r²SCAN+rVV10": [0.04, 1.2, 1.1, 3.1, 4.5], "optB88-vdW": [0.06, 1.2, 1.1, 3.1, 4.5], "RPBE": [0.23, 1.35, -0.5, 1.8, 3.4], "bonds_at_the_saddle": "C–H 1.57 Å", "log10_prefactor": 13.7}, {"step": "CH2C(O)CHCCH* → CH2C(O)CHCC* + H*", "times": "3", "rev-vdW-DF2": [0.26, 1.1, 3.4, 5.2, 6.5], "r²SCAN+rVV10": [0.2, 1.13, 3.1, 5.0, 6.3], "optB88-vdW": [0.14, 1.01, 4.3, 5.9, 7.1], "RPBE": [0.19, 1.09, 3.5, 5.3, 6.5], "bonds_at_the_saddle": "C–H 1.78 Å", "log10_prefactor": 14.9}, {"step": "CH2C(O)CHCC* → CH2CCHCC* + O*", "times": "3", "rev-vdW-DF2": [0.0, 1.35, -0.5, 1.9, 3.6], "r²SCAN+rVV10": [0.09, 1.44, -1.4, 1.2, 3.0], "optB88-vdW": [-0.08, 1.39, -0.9, 1.6, 3.3], "RPBE": [-0.1, 1.56, -2.7, 0.1, 2.1], "bonds_at_the_saddle": "C–O 1.80 Å", "log10_prefactor": 13.8}, {"step": "CH2CCHCC* → CHCCHCC* + H*", "times": "3", "rev-vdW-DF2": [0.14, 1.05, 3.7, 5.4, 6.6], "r²SCAN+rVV10": [0.13, 1.13, 2.8, 4.6, 5.9], "optB88-vdW": [0.11, 1.0, 4.1, 5.7, 6.9], "RPBE": [0.18, 1.02, 4.0, 5.6, 6.8], "bonds_at_the_saddle": "C–H 1.74 Å", "log10_prefactor": 14.6}, {"step": "CHCCHCC* → CCCHCC* + H*", "times": "3", "rev-vdW-DF2": [0.07, 0.92, 4.6, 6.1, 7.2], "r²SCAN+rVV10": [0.06, 0.99, 3.8, 5.5, 6.6], "optB88-vdW": [0.01, 0.9, 4.8, 6.3, 7.3], "RPBE": [0.04, 0.96, 4.2, 5.7, 6.9], "bonds_at_the_saddle": "C–H 1.80 Å", "log10_prefactor": 14.2}, {"step": "CCCHCC* → CHCC* + C2*", "times": "3", "rev-vdW-DF2": [-0.17, 1.14, 1.6, 3.6, 5.1], "r²SCAN+rVV10": [-0.28, 1.15, 1.6, 3.6, 5.1], "optB88-vdW": [-0.17, 1.2, 1.0, 3.1, 4.6], "RPBE": [-0.07, 1.33, -0.4, 2.0, 3.7], "bonds_at_the_saddle": "C–C 1.84 Å", "log10_prefactor": 13.7}, {"step": "CHCC* → C2* + CH*", "times": "3", "rev-vdW-DF2": [0.28, 1.37, -1.5, 1.0, 2.7], "r²SCAN+rVV10": [0.22, 1.41, -1.9, 0.6, 2.4], "optB88-vdW": [0.27, 1.41, -1.9, 0.6, 2.4], "RPBE": [0.32, 1.49, -2.7, -0.1, 1.8], "bonds_at_the_saddle": "C–C 2.10 Å", "log10_prefactor": 13.0}, {"step": "2 C2* → CCCC*", "times": "3", "rev-vdW-DF2": [0.38, 1.1, 0.8, 2.8, 4.2], "r²SCAN+rVV10": [0.47, 1.17, 0.0, 2.1, 3.6], "optB88-vdW": [0.29, 1.16, 0.1, 2.2, 3.7], "RPBE": [0.1, 1.15, 0.2, 2.3, 3.8], "bonds_at_the_saddle": "C–C 1.92 Å", "log10_prefactor": 12.4}, {"step": "CH* → C* + H*", "times": "3", "rev-vdW-DF2": [0.51, 1.23, 0.9, 3.0, 4.5], "r²SCAN+rVV10": [0.59, 1.33, -0.1, 2.2, 3.8], "optB88-vdW": [0.5, 1.21, 1.2, 3.2, 4.7], "RPBE": [0.7, 1.29, 0.3, 2.5, 4.1], "bonds_at_the_saddle": "C–H 1.84 Å", "log10_prefactor": 13.8}, {"step": "C* + O* → CO*", "times": "3", "rev-vdW-DF2": [0.41, 1.06, 1.9, 3.9, 5.2], "r²SCAN+rVV10": [0.43, 1.08, 1.7, 3.7, 5.0], "optB88-vdW": [0.49, 1.05, 2.0, 3.9, 5.3], "RPBE": [0.2, 0.97, 2.8, 4.6, 5.9], "bonds_at_the_saddle": "C–O 1.99 Å", "log10_prefactor": 13.2}, {"step": "CO* → CO(g)", "times": "3", "rev-vdW-DF2": [1.67, 1.67, -1.0, 1.9, 4.0], "r²SCAN+rVV10": [1.74, 1.74, -1.8, 1.3, 3.5], "optB88-vdW": [1.69, 1.69, -1.3, 1.8, 3.9], "RPBE": [1.16, 1.16, 4.4, 6.4, 7.8], "log10_prefactor": 16.6}, {"step": "2 H* → H2*", "times": "21/2", "rev-vdW-DF2": [0.55, 1.13, 2.1, 4.2, 5.7], "r²SCAN+rVV10": [0.62, 1.21, 1.3, 3.5, 5.1], "optB88-vdW": [0.6, 1.19, 1.5, 3.7, 5.2], "RPBE": [0.55, 1.19, 1.5, 3.7, 5.2], "bonds_at_the_saddle": "H–H 1.36 Å", "log10_prefactor": 14.1}, {"step": "H2* → H2(g)", "times": "21/2", "rev-vdW-DF2": [0.22, 0.22, 11.9, 12.1, 12.3], "r²SCAN+rVV10": [0.24, 0.24, 11.7, 11.9, 12.1], "optB88-vdW": [0.22, 0.22, 11.8, 12.1, 12.2], "RPBE": [0.05, 0.05, 13.0, 13.1, 13.1], "log10_prefactor": 14.0}, {"step": "Sc* → Sc(s)", "reaction_energy_eV": {"rev-vdW-DF2": -1.38, "r²SCAN+rVV10": -1.45, "optB88-vdW": -1.35, "RPBE": -1.39}}, {"step": "Sc(s) + Si* → ScSi(s)", "reaction_energy_eV": {"rev-vdW-DF2": -1.31, "r²SCAN+rVV10": -1.31, "optB88-vdW": -1.24, "RPBE": -1.1}}]}, {"dose": "SiH4", "sum": "SiH4(g) → 2 H2(g) + Si*", "steps": [{"step": "SiH4(g) → SiH4*", "rev-vdW-DF2": [-1.08, 0.0, 5.2, 5.1, 5.1], "r²SCAN+rVV10": [-1.17, 0.0, 5.2, 5.1, 5.1], "optB88-vdW": [-1.11, 0.0, 5.2, 5.1, 5.1], "RPBE": [-0.63, 0.0, 5.2, 5.1, 5.1]}, {"step": "SiH4* → SiH3* + H*", "rev-vdW-DF2": [-0.27, 0.28, 10.5, 11.0, 11.2], "r²SCAN+rVV10": [-0.27, 0.33, 10.0, 10.5, 10.8], "optB88-vdW": [-0.31, 0.3, 10.3, 10.7, 11.1], "RPBE": [-0.31, 0.31, 10.3, 10.7, 11.0], "bonds_at_the_saddle": "Si–H 2.06 Å", "log10_prefactor": 13.4}, {"step": "SiH3* → SiH2* + H*", "rev-vdW-DF2": [-0.17, 0.23, 10.7, 10.9, 11.1], "r²SCAN+rVV10": [-0.18, 0.24, 10.5, 10.8, 11.0], "optB88-vdW": [-0.1, 0.31, 9.8, 10.2, 10.5], "RPBE": [-0.03, 0.41, 8.7, 9.3, 9.7], "bonds_at_the_saddle": "Si–H 1.97 Å", "log10_prefactor": 12.9}, {"step": "SiH2* → SiH* + H*", "rev-vdW-DF2": [-0.46, 0.2, 11.2, 11.6, 11.8], "r²SCAN+rVV10": [-0.52, 0.22, 11.0, 11.4, 11.7], "optB88-vdW": [-0.5, 0.22, 11.1, 11.5, 11.7], "RPBE": [-0.5, 0.22, 11.0, 11.4, 11.7], "bonds_at_the_saddle": "Si–H 2.05 Å", "log10_prefactor": 13.3}, {"step": "SiH* → Si* + H*", "rev-vdW-DF2": [-0.17, 0.4, 9.0, 9.7, 10.2], "r²SCAN+rVV10": [-0.24, 0.42, 8.8, 9.5, 10.1], "optB88-vdW": [-0.21, 0.41, 8.9, 9.6, 10.1], "RPBE": [-0.25, 0.41, 8.9, 9.6, 10.2], "bonds_at_the_saddle": "Si–H 2.40 Å", "log10_prefactor": 13.2}, {"step": "2 H* → H2*", "times": "2", "values": "as above"}, {"step": "H2* → H2(g)", "times": "2", "values": "as above"}]}, {"dose": "H2", "sum": "3 CCCC* + 9/2 H2(g) + 3 O* → 9/2 C2H2(g) + 3 CO(g)", "steps": [{"step": "CCCC* → 2 C2*", "times": "3", "rev-vdW-DF2": [-0.38, 0.71, 5.3, 6.5, 7.3], "r²SCAN+rVV10": [-0.47, 0.7, 5.4, 6.6, 7.4], "optB88-vdW": [-0.29, 0.87, 3.6, 5.1, 6.2], "RPBE": [-0.1, 1.05, 1.7, 3.5, 4.8], "bonds_at_the_saddle": "C–C 1.92 Å", "log10_prefactor": 12.7}, {"step": "H2(g) → H2*", "times": "9/2", "rev-vdW-DF2": [-0.22, 0.0, 5.8, 5.7, 5.7], "r²SCAN+rVV10": [-0.24, 0.0, 5.8, 5.7, 5.7], "optB88-vdW": [-0.22, 0.0, 5.8, 5.7, 5.7], "RPBE": [-0.05, 0.0, 5.1, 5.2, 5.3]}, {"step": "H2* → 2 H*", "times": "9/2", "rev-vdW-DF2": [-0.55, 0.59, 7.3, 8.2, 8.8], "r²SCAN+rVV10": [-0.62, 0.59, 7.3, 8.1, 8.7], "optB88-vdW": [-0.6, 0.59, 7.3, 8.1, 8.7], "RPBE": [-0.55, 0.64, 6.7, 7.7, 8.3], "bonds_at_the_saddle": "H–H 1.36 Å", "log10_prefactor": 13.3}, {"step": "C2* + H* → CHC*", "times": "6", "rev-vdW-DF2": [0.18, 1.01, 2.5, 4.3, 5.6], "r²SCAN+rVV10": [0.22, 1.09, 1.6, 3.6, 5.0], "optB88-vdW": [0.19, 1.08, 1.7, 3.7, 5.1], "RPBE": [0.1, 1.08, 1.7, 3.7, 5.1], "bonds_at_the_saddle": "C–H 1.62 Å", "log10_prefactor": 13.2}, {"step": "CHC* → CH* + C*", "times": "3/2", "rev-vdW-DF2": [0.6, 1.71, -4.8, -1.7, 0.5], "r²SCAN+rVV10": [0.58, 1.74, -5.1, -1.9, 0.3], "optB88-vdW": [0.62, 1.7, -4.7, -1.6, 0.6], "RPBE": [0.8, 1.77, -5.4, -2.2, 0.0], "bonds_at_the_saddle": "C–C 2.33 Å", "log10_prefactor": 13.3}, {"step": "CH* → C* + H*", "times": "3/2", "values": "as above"}, {"step": "CHC* + H* → C2H2*", "times": "9/2", "rev-vdW-DF2": [-0.19, 0.78, 4.8, 6.2, 7.2], "r²SCAN+rVV10": [-0.16, 0.84, 4.1, 5.7, 6.8], "optB88-vdW": [-0.07, 0.82, 4.3, 5.8, 6.9], "RPBE": [-0.09, 0.85, 4.0, 5.5, 6.6], "bonds_at_the_saddle": "C–H 1.70 Å", "log10_prefactor": 13.0}, {"step": "C2H2* → C2H2(g)", "times": "9/2", "rev-vdW-DF2": [2.1, 2.1, -4.8, -1.0, 1.6], "r²SCAN+rVV10": [2.21, 2.21, -6.0, -2.0, 0.8], "optB88-vdW": [2.05, 2.05, -4.3, -0.6, 2.0], "RPBE": [1.4, 1.4, 2.6, 5.1, 6.9], "log10_prefactor": 17.4}, {"step": "C* + O* → CO*", "times": "3", "values": "as above"}, {"step": "CO* → CO(g)", "times": "3", "values": "as above"}]}]}, "competing_reactions": {"fastest_steps_of_each_reactant_and_ligand": {"Sc(acac)3*": [{"step": "Sc(acac)3* → Sc(CH3C(O)CHC(CH2)O)(acac)2* + H*", "values": "as above"}, {"step": "Sc(acac)3* → Sc(acac)2* + acac*", "rev-vdW-DF2": [-0.85, 0.88, 4.7, 6.4, 7.5], "r²SCAN+rVV10": [-0.88, 1.04, 3.1, 5.0, 6.4], "optB88-vdW": [-0.78, 0.9, 4.6, 6.2, 7.4], "RPBE": [-0.73, 0.71, 6.6, 7.9, 8.8], "bonds_at_the_saddle": "Sc–O 3.80 Å", "log10_prefactor": 14.1}, {"step": "Sc(acac)3* + H* → Sc(acac)2* + Hacac*", "rev-vdW-DF2": [-0.1, -14.8, -9.9, -6.4], "r²SCAN+rVV10": [-0.08, 2.81, -16.6, -11.3, -7.6], "optB88-vdW": [0.04, 2.78, -16.3, -11.1, -7.4], "RPBE": [0.09, 2.8, -16.5, -11.3, -7.6], "bonds_at_the_saddle": "Sc–O 4.11 Å, O–H 1.32 Å", "log10_prefactor": 13.4}, {"step": "Sc(acac)3* → Sc(acac)3(g)", "rev-vdW-DF2": [5.42, 5.42, -36.0, -25.8, -18.7], "r²SCAN+rVV10": [5.61, 5.61, -38.0, -27.4, -20.1], "optB88-vdW": [5.84, 5.84, -40.5, -29.5, -21.8], "RPBE": [2.2, 2.2, -1.7, 2.5, 5.4], "log10_prefactor": 21.8}], "SiH4*": [{"step": "SiH4* → SiH3* + H*", "values": "as above"}, {"step": "SiH4* → SiH4(g)", "rev-vdW-DF2": [1.08, 1.08, 4.1, 6.0, 7.4], "r²SCAN+rVV10": [1.17, 1.17, 3.1, 5.2, 6.7], "optB88-vdW": [1.11, 1.11, 3.8, 5.8, 7.2], "RPBE": [0.63, 0.63, 8.9, 10.0, 10.8], "log10_prefactor": 15.6}], "H2*": [{"step": "H2* → H2(g)", "values": "as above"}, {"step": "H2* → 2 H*", "values": "as above"}], "acac*": [{"step": "acac* → CH3C(O)CHC(CH2)O* + H*", "rev-vdW-DF2": [-0.48, 0.62, 7.4, 8.3, 9.0], "r²SCAN+rVV10": [-0.55, 0.7, 6.5, 7.6, 8.4], "optB88-vdW": [-0.56, 0.6, 7.6, 8.5, 9.1], "RPBE": [-0.55, 0.67, 6.8, 7.8, 8.6], "bonds_at_the_saddle": "C–H 1.61 Å", "log10_prefactor": 13.7}]}, "the_precursor_alone": {"about": "One dose and purge of the precursor on the clean face at 400 °C, in rev-vdW-DF2's simulation.", "gases_given_off_less_taken_up_per_nm2": {"H2(g)": 1.6, "Sc(acac)3(g)": -1.0}, "left_on_each_nm2": {"Sc(CH3C(O)CHC(CH2)O)(acac)*": 1.0, "CH2C(O)CHC(CH2)O*": 1.0}, "one_of_its_routes": "Sc(acac)3(g) → Sc(CH3C(O)CHC(CH2)O)(acac)* + CH2C(O)CHC(CH2)O* + 3/2 H2(g)", "steps": [{"step": "Sc(acac)3(g) → Sc(acac)3*", "values": "as above"}, {"step": "Sc(acac)3* → Sc(CH3C(O)CHC(CH2)O)(acac)2* + H*", "values": "as above"}, {"step": "Sc(CH3C(O)CHC(CH2)O)(acac)2* → Sc(acac)2* + CH3C(O)CHC(CH2)O*", "values": "as above"}, {"step": "Sc(acac)2* → Sc(CH3C(O)CHC(CH2)O)(acac)* + H*", "values": "as above"}, {"step": "CH3C(O)CHC(CH2)O* → CH2C(O)CHC(CH2)O* + H*", "values": "as above"}, {"step": "2 H* → H2*", "times": "3/2", "values": "as above"}, {"step": "H2* → H2(g)", "times": "3/2", "values": "as above"}]}, "by_thermodynamics": {"about": "Each reactant's most favourable overall reaction by itself or with the film, whatever its rate, among the calculated solids and this network's gases, by rev-vdW-DF2's free energy at 300 °C.", "Sc(acac)3": {"reaction": "27/2 ScSi(s) + Sc(acac)3(g) → 2 Sc2O3(s) + 21/2 ScH2(s) + 27/2 SiC(s) + 3/2 C(s)", "electronic energy, and free energy at 200, 300 and 400 °C with each gas at 1 bar, in eV": {"rev-vdW-DF2": [-24.9, -23.74, -23.03, -22.34], "r²SCAN+rVV10": [-27.72, -26.56, -25.86, -25.16], "optB88-vdW": [-27.28, -26.12, -25.41, -24.72], "RPBE": [-14.41, -13.25, -12.54, -11.85]}, "agreement": "The functionals agree on the sign at 300 °C, where they differ by up to 13.32 eV, or 61% of its mean size."}, "SiH4": {"reaction": "SiH4(g) → Si(s) + 2 H2(g)", "electronic energy, and free energy at 200, 300 and 400 °C with each gas at 1 bar, in eV": {"rev-vdW-DF2": [-0.24, -0.74, -0.84, -0.94], "r²SCAN+rVV10": [-0.18, -0.69, -0.78, -0.88], "optB88-vdW": [-0.2, -0.7, -0.8, -0.9], "RPBE": [0.0, -0.51, -0.6, -0.7]}, "agreement": "The functionals agree on the sign at 300 °C, where they differ by up to 0.24 eV, or 32% of its mean size."}, "H2": "none"}, "decomposition_in_the_gas": {"method": "Single points in Gaussian bases in our DFT code, on PBE0-D3(BJ) structures, for the single steps that a search with the learned potential OrbMol-v2 found likeliest. Saddles have transition-state theory's rates, and bonds that break without one a ceiling, from rejoining at every collision. The rates are for 10 Pa of the vapour in 100 Pa of N2, and are forward ones alone, so less is lost where the products rejoin. Surfaces, chains and routes of several steps aren't counted, and can be far faster. Against 5 measured rates of silanes' and aluminium alkyls' eliminations at high pressure, the rates were off by a mean factor of 18.1 in ωB97M-V, 19.8 in PBE0-D3(BJ) and 86.0 in r²SCAN-D4. As free-energy barriers, in ωB97M-V, 8 differences between them of over 0.2 eV (0.68 on average) were 29% off, and 100% had the right sign. So ωB97M-V missed our pass mark (tenfold, with differences under 50% off and 85% right in sign). No transition metal's rate was checked, nor the slowing at low pressure. These rates aren't in the simulation.", "Sc(acac)3": {"fastest_at_400_°C": "Sc(acac)3 → Sc(CH3C(O)CHC(CH2)O)(acac) + Hacac", "log10 of a ceiling on the calculated channels' forward rate per second at 200, 300 and 400 °C": {"ωB97M-V": [-12.7, -7.0, -3.0], "PBE0-D3(BJ)": [-10.7, -5.3, -1.6], "r²SCAN-D4": [-11.4, -6.0, -2.1], "ωB97M(2)": [-13.0, -7.3, -3.2]}}, "SiH4": {"fastest_at_400_°C": "SiH4 → SiH2 + H2", "doubts": ["This molecule is one of the check's. At 837 °C and high pressure, ωB97M-V's rate for single molecules is 7.4 times too slow."], "log10 of the calculated channels' forward rate per second at 200, 300 and 400 °C": {"ωB97M-V": [-13.9, -9.4, -6.3], "PBE0-D3(BJ)": [-14.8, -10.2, -6.9], "r²SCAN-D4": [-15.2, -10.5, -7.2], "ωB97M(2)": [-14.9, -10.2, -7.0], "CCSD(T)": [-14.4, -9.8, -6.7]}}, "H2": {"fastest_at_400_°C": "H2 → 2 H", "log10 of a ceiling on the calculated channels' forward rate per second at 200, 300 and 400 °C": {"ωB97M-V": [-39.8, -31.6, -25.8], "PBE0-D3(BJ)": [-38.0, -30.1, -24.5], "r²SCAN-D4": [-39.4, -31.3, -25.6], "ωB97M(2)": [-39.8, -31.6, -25.8], "CCSD(T)": [-40.2, -31.9, -26.1]}}}}, "simulated_growth": {"about": "Simulated every 25 °C. Growth is the metal's atoms a nm² in the last cycle, and counts from 0.15. It's unlimited, as in chemical vapour deposition, if it's over 30 or if a dose of the precursor by itself still deposits over a quarter as much after 200 to 1,900 s of it, on the shared steps, which lack any traps or routes that this cycle's add. That deposit may then still be changing, by tenfold or more. What one reactant deposits otherwise is named at about that share, and etching is a net loss of the metal. Such rates assume an endless supply of gas. Self-limited growth needn't be saturated, since the cycle may clear the residues that stop a reactant by itself. A window is where growth is self-limited, the metal's share of the deposit is within 9 at.% of the film's, the precursor doesn't go on depositing with its residues, and no foreign solid is named. One is named only if it's favoured at the end of every dose (in unlimited growth, of the precursor's), among the elements and the incomplete set of compounds, nearly all binary, that were calculated. The face also has to hold over one atom a nm² of each of its foreign elements, even if only in whole ligands, so a solid may be favoured within a window too. Of several, the one that gains most for each of its atoms is named, though another may be more stable. All four functionals put every checked deposition from a halide, a carbonyl or RuO4 too far uphill, by about half of its enthalpy's mean size, so a lack of growth, or etching, may be false even where they agree.", "doubt": "As the precursor lands, a ligand already lets go of much of its hold on the metal, so its binding includes that, and its first barriers aren't those of the whole molecule. Whether a search finds such a form is partly chance, and can make similar precursors' binding differ by over 2 eV. The precursor's carbon has no sink in the model's main runs, so any that stays shuts the face, and limits the growth by assumption. A lack of deposition by the precursor alone, or a window's upper end, is therefore no sign that it's stable. In the other limit, if its carbon can also become graphite with no barrier, which may be too easy, the precursor alone still stops up to 650 °C in rev-vdW-DF2. Other residues, or fragments that don't reach bare C, can still shut the face, so that is no sign of stability either. Near or below the simulated amounts of O*, DFT's layers rebuild the face or react, so their saturation is unsure, and a real face may go on reacting.", "rev-vdW-DF2": {"outcomes": {"50 °C": "no growth of ScSi, with solid Sc2O3 favoured", "75 to 450 °C": "no growth of ScSi, with solid SiC favoured", "475 to 525 °C": "no growth of ScSi, with solid SiO2 favoured", "550 °C": "self-limited growth, with solid SiO2 favoured", "575 to 650 °C": "self-limited growth, with solid SiC favoured"}, "°C": [100, 150, 200, 250, 300, 350, 400], "Sc in a cycle": [0, 0, 0, 0, 0, 0, 0], "Si in a cycle": [0, 0, 0, 0, 0, 0, 0], "Sc from the precursor alone, with no sink for its carbon": [0, 0, 0, 0, 0, 0, 0], "Sc from the precursor alone, if its residues can form solids, and its carbon graphite, with no barrier": [0, 0, 0, 0, 0, 0, 0], "still_changing_in_the_last_cycle": "450 to 475 °C", "C left in broken ligands by its first dose": [10, 10, 10, 10, 10, 10, 10], "at_400_°C_where_the_cycles_give_no_growth": {"left_on_each_nm2": {"Si*": 21, "O*": 1.9, "Sc(CH3C(O)CHC(CH2)O)(acac)*": 1.3}, "most_limiting_step": "The face is still slowly filling with O, of which the doses remove less than they bring."}}, "r²SCAN+rVV10": {"outcomes": {"50 to 75 °C": "no growth of ScSi, with solid Sc2O3 favoured", "100 to 525 °C": "no growth of ScSi, with solid SiC favoured", "550 to 575 °C": "no growth of ScSi, with solid SiO2 favoured", "600 to 650 °C": "self-limited growth, with solid SiC favoured"}, "°C": [100, 150, 200, 250, 300, 350, 400], "Sc in a cycle": [0, 0, 0, 0, 0, 0, 0], "Si in a cycle": [0, 0, 0, 0, 0, 0, 0], "Sc from the precursor alone, with no sink for its carbon": [0, 0, 0, 0, 0, 0, 0], "Sc from the precursor alone, if its residues can form solids, and its carbon graphite, with no barrier": [0, 0, 0, 0, 0, 0, 0], "still_changing_in_the_last_cycle": "525 to 575 °C", "C left in broken ligands by its first dose": [10, 10, 10, 10, 10, 10, 10], "at_400_°C_where_the_cycles_give_no_growth": {"left_on_each_nm2": {"Si*": 20, "O*": 2.2, "Sc(CH3C(O)CHC(CH2)O)(acac)*": 1.2}, "most_limiting_step": "Sc(CH3C(O)CHC(CH2)O)* → Sc* + CH3C(O)CHC(CH2)O*, in the dose and purge of SiH4. Its barrier on the bare face is 1.96 eV. Made ten times faster both ways, it raises the growth a few cycles later from 3e-06 to 1.7e-05, the most of 2 tried that pile up no residue. Over the last 20 of 200 more cycles the mean growth is 2e-05 with that haste, and 3.2e-06 without. It makes a bare adatom, which real growth may not need."}}, "optB88-vdW": {"outcomes": {"50 to 75 °C": "no growth of ScSi, with solid Sc2O3 favoured", "100 to 450 °C": "no growth of ScSi, with solid SiC favoured", "475 to 525 °C": "no growth of ScSi, with solid SiO2 favoured", "550 °C": "self-limited growth, with solid SiO2 favoured", "575 to 650 °C": "self-limited growth, with solid SiC favoured"}, "°C": [100, 150, 200, 250, 300, 350, 400], "Sc in a cycle": [0, 0, 0, 0, 0, 0, 0], "Si in a cycle": [0, 0, 0, 0, 0, 0, 0], "Sc from the precursor alone, with no sink for its carbon": [0, 0, 0, 0, 0, 0, 0], "Sc from the precursor alone, if its residues can form solids, and its carbon graphite, with no barrier": [0, 0, 0, 0, 0, 0, 0], "still_changing_in_the_last_cycle": "450 °C", "C left in broken ligands by its first dose": [10, 10, 10, 10, 10, 10, 10], "at_400_°C_where_the_cycles_give_no_growth": {"left_on_each_nm2": {"Si*": 19, "O*": 1.9, "Sc(CH3C(O)CHC(CH2)O)(acac)*": 1.3}, "most_limiting_step": "The face is still slowly filling with O, of which the doses remove less than they bring."}}, "RPBE": {"outcomes": {"50 °C": "no growth of ScSi, with solid Sc2O3 favoured", "75 to 575 °C": "no growth of ScSi, with solid SiC favoured", "600 to 650 °C": "self-limited growth, with solid SiC favoured"}, "°C": [100, 150, 200, 250, 300, 350, 400], "Sc in a cycle": [0, 0, 0, 0, 0, 0, 0], "Si in a cycle": [0, 0, 0, 0, 0, 0, 0], "Sc from the precursor alone, with no sink for its carbon": [0, 0, 0, 0, 0, 0, 0], "Sc from the precursor alone, if its residues can form solids, and its carbon graphite, with no barrier": [0, 0, 0, 0, 0, 0, 0], "still_changing_in_the_last_cycle": "550 to 575 °C", "C left in broken ligands by its first dose": [10, 10, 10, 10, 10, 9.9, 9.3], "at_400_°C_where_the_cycles_give_no_growth": {"left_on_each_nm2": {"Si*": 18, "O*": 1.5, "Sc(CH3C(O)CHC(CH2)O)(acac)*": 1.3}, "most_limiting_step": "The face is still slowly filling with O, of which the doses remove less than they bring."}}, "rev-vdW-DF2, if every adsorbate crowds every other": {"50 to 75 °C": "no growth of ScSi, with solid Sc2O3 favoured", "100 to 150 °C": "no growth of ScSi, with solid SiC favoured", "175 °C": "no growth of ScSi, with solid C favoured", "200 °C": "no growth of ScSi, with solid SiC favoured", "225 °C": "no growth of ScSi, with solid Sc2O3 favoured", "250 to 400 °C": "no growth of ScSi, with solid SiC favoured", "425 to 450 °C": "no growth of ScSi, with solid Sc2O3 favoured", "475 to 525 °C": "no growth of ScSi, with solid SiC favoured", "550 °C": "no growth of ScSi, with solid Sc2O3 favoured", "575 to 600 °C": "no growth of ScSi, with solid SiO2 favoured", "625 to 650 °C": "no growth of ScSi"}}, "one_simulated_cycle": {"about": "Cycle 82 of rev-vdW-DF2's simulation at 550 °C, on each nm². Only the largest amounts are given.", "doses": [{"dose": "Sc(acac)3", "gases_given_off_less_taken_up": {"H2(g)": 4.2, "CO(g)": 1.2, "Sc(acac)3(g)": -0.52, "CH3C(O)CHCCH2(g)": 0.0083}, "left_after_its_purge": {"Si*": 20, "O*": 7.2, "CCCC*": 1.3, "C2*": 0.26, "Sc(CH3C(O)CHC(CH2)O)(acac)*": 0.19}, "change_in_solids": {"ScSi(s)": 0.34}}, {"dose": "SiH4", "gases_given_off_less_taken_up": {"H2(g)": 2.2, "CO(g)": 0.63, "SiH4(g)": -0.52}, "left_after_its_purge": {"Si*": 20, "O*": 7.3, "CCCC*": 1.5, "C2*": 0.45}, "change_in_solids": {"ScSi(s)": 0.18}}, {"dose": "H2", "gases_given_off_less_taken_up": {"H2(g)": -2.5, "C2H2(g)": 2.2, "CO(g)": 1.3, "CH4(g)": 0.096, "C2H4(g)": 0.036, "CH3CCH(g)": 0.0074}, "left_after_its_purge": {"Si*": 20, "O*": 6.0, "C2*": 0.47}, "change_in_solids": {}}]}, "simulated_window_up_to_400_°C": {"rev-vdW-DF2": "none", "r²SCAN+rVV10": "none", "optB88-vdW": "none", "RPBE": "none", "agreement": "No functional has one.", "rev-vdW-DF2, if every adsorbate crowds every other": "none"}}